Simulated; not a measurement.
{"formula": "Ag6SeS2", "space_group": "C2/m", "property": "band gap", "method": {"name": "HSE06, without phonons or spin–orbit coupling, but for the values that name the coupling", "program": "dft", "known_error": "In our tests on 80 compounds of Cu or Ag, HSE06 missed the measured gap by 0.35 eV on average, and was usually too narrow."}, "notes": ["Coordinates of k are in the reciprocal axes of the conventional cell."], "values": {"band_gap_eV": 0.72, "gap_type": "indirect", "valence_top_at": "zone-boundary point k = (1, 0, −0.5)", "conduction_bottom_at": "Γ", "least_direct_gap_eV": 1.02, "least_direct_gap_at": "Γ", "band_gap_with_spin_orbit_eV": 0.71}, "structure": {"cell": {"a": 13.289, "b": 4.308, "c": 8.274, "beta": 116.99}, "sites": [["Ag", "4i", 0.0519, 0, 0.3371], ["Ag", "4i", 0.2924, 0, 0.4231], ["Ag", "4i", 0.3646, 0, 0.8428], ["Se", "2a", 0, 0, 0], ["S", "4i", 0.1536, 0, 0.6705]], "relaxed_in": "r²SCAN", "starting_structure": "a calculated one from the Alexandria database"}, "ground_state": {"method": "r²SCAN", "program": "dft", "energy_above_hull_meV_per_atom": 82, "band_gap_eV": 0.18, "magnetic_order": "none"}, "notes_on_the_results": {"notes": ["The gap with spin–orbit coupling is HSE06's, less the 0.01 eV that the coupling takes from the gap in r²SCAN on this structure."]}, "run_times": {"this_property": ["HSE06 single point with band energies (9 atoms, 80 k-points, bands at 2 k-points): 47 s on 16 vCPUs (AMD EPYC).", "HSE06 single point (9 atoms, 80 k-points): 94 s on 16 vCPUs (AMD EPYC).", "r²SCAN+SOC single point with band energies (9 atoms, 80 k-points, with a search for the band edges over many further k-points): 12 s on 16 vCPUs (AMD EPYC).", "Together these used 41 vCPU-minutes.", "Of these, the runs added for a study of the band edges with spin–orbit coupling (methods run: r²SCAN+SOC) used 3.2 vCPU-minutes.", "A calculation may also rest on runs that weren't added for it."]}}